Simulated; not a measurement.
{"formula": "Sb4Se3S3", "space_group": "Pmc2_1", "property": "point defect", "of": {"defect": "interstitial H"}, "method": {"name": "r²SCAN+rVV10 supercell at one k-point, searched from several starting structures in PBEsol, corrected for its size, and set against HSE06's band edges", "program": "VASP 6.6.1, with our DFT code for the band edges and the permittivity, and pydefect 0.10.1 for the correction", "known_error": "Hydrogen's levels were 0.07 eV from measured ones on average in eight semiconductors; formation energies were 0.5 eV off for Schottky and Frenkel pairs, nearly all in halides, and a like calculation of neutral oxygen vacancies was 0.8 eV off."}, "notes": ["Charges from +1 to −1 were calculated, in a supercell of 60 atoms whose images lie 11.4 Å apart. There, at one mean-value k-point, away from Γ, VASP relaxed twelve defect structures with PBEsol, and then, with r²SCAN+rVV10, the best at each charge that the defect held. A relaxation stops, often at its first step in the second functional, once it is predicted to gain under 4 meV more in the first or 8 meV in the second, and that gain is counted. One that runs out of steps may have up to 50 meV left. The size correction (after Kumagai and Oba) uses a static permittivity of 12 to 130 by axis.", "H₂ is taken as no richer than at 1000 K and 1 bar, and all else is at 0 K. Steam and hydrogen's other gaseous compounds are counted only as solids at 0 K, so in a crystal that hydrogen reduces easily the true formation energy is higher.", "Only its likeliest places were calculated, so a lower one may have been missed. Only the nearest neighbours are listed, so longer bonds may be left out.", "The remaining notes are on the crystal's structure and ground state.", "Without spin–orbit coupling, a narrow gap in r²SCAN+rVV10 of a compound of Sb, Te, Hg or Tl can be too wide as well as too narrow."], "values": {"host_band_gap_eV": 1.49, "stable_charges": [1, -1], "transition_levels": [{"charges": "+1/-1", "above_valence_band_eV": 1.11, "below_conduction_band_eV": 0.38}], "formation_energy_with_fermi_level_at_valence_band_top_eV": {"+1": 0.03, "-1": 2.25}, "formation_energy_with_fermi_level_in_mid_gap_eV": 0.77, "growth_for_these_energies": {"favours_the_defect": "most", "chemical_potentials_from_elements_at_0_K_eV": {"H": -0.71}, "in_equilibrium_with": ["H₂ gas at 1000 K and 1 bar"]}}, "structure": {"cell": {"a": 3.913, "b": 11.407, "c": 11.611}, "sites": [["Sb", "2a", 0, 0.0885, 0], ["Sb", "2a", 0, 0.2937, 0.3222], ["Sb", "2b", 0.5, 0.2098, 0.6225], ["Sb", "2b", 0.5, 0.4212, 0.9395], ["Se", "2a", 0, 0.049, 0.6869], ["Se", "2a", 0, 0.3815, 0.5285], ["Se", "2b", 0.5, 0.1233, 0.4152], ["S", "2a", 0, 0.3099, 0.8472], ["S", "2b", 0.5, 0.1968, 0.0932], ["S", "2b", 0.5, 0.4454, 0.2651]], "relaxed_in": "r²SCAN+rVV10", "starting_structure": "a calculated one from the Materials Project"}, "ground_state": {"method": "r²SCAN+rVV10", "program": "our DFT code", "energy_above_hull_meV_per_atom": 7, "magnetic_order": "none"}, "notes_on_the_results": {"notes": ["Aligned by the mean electrostatic potential, HSE06's valence-band top lies 0.21 eV below r²SCAN+rVV10's, and its conduction-band bottom 0.15 eV above r²SCAN+rVV10's, whose gap is 1.13 eV with the supercell's settings. These values leave out spin–orbit coupling, which narrows the ground state's gap by 0.05 eV. Unless it is said below, a deep level stays put while those edges move, so its depth changes by that edge's shift.", "The level (+1/−1) takes more than one electron at once (negative U), and there the charge 0 lies 0.38 eV higher by a hydrogen-like estimate.", "At a charge of +1, it has 1 S at 1.36 Å. At a charge of −1, it has 1 Sb at 1.77 Å, and one Sb atom has moved 0.9 Å towards it."]}, "run_times": {"this_property": ["Our DFT code, r²SCAN single point, 2 runs (20 atoms): 11 s (20 k-points) and 1.7 min (90 k-points) on 4 vCPUs.", "Our DFT code, r²SCAN single point with band energies, 3 runs (20 atoms): from 8 s (48 k-points, bands at 4 k-points) to 37 s (20 k-points, bands at 60 k-points) on 16 vCPUs, summing to 73 s.", "Our DFT code, r²SCAN single point with band energies (20 atoms, 20 k-points, bands at 13 k-points): 23 s on 4 vCPUs (AMD EPYC 9R45).", "Our DFT code, HSE06 single point with band energies (20 atoms, 32 k-points, bands at 2 k-points): 2.9 min on 32 vCPUs (AMD EPYC).", "Our DFT code, r²SCAN DFPT Γ-point phonons, permittivity and Born charges with their ground state (20 atoms, 40 k-points, 160-point k-mesh for the density and further k-points of its own for the field's response): 13 s on one H100 GPU.", "Our DFT code, r²SCAN DFPT Γ-point phonons with their ground state (20 atoms, 162 k-points): 4.8 min on 16 vCPUs (AMD EPYC).", "pydefect, finite-size charge corrections, 12 runs: 2 to 3 s each on 4 vCPUs, summing to 26 s.", "Its runs, timed or not, include those on the perfect crystal, and any on an element, but not those behind its hull of competing phases."]}}